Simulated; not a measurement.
{"material": "amorphous Si₅₆Al₃₅Zr₉ oxynitride with 34% N", "family": "silicate glasses and oxynitrides", "design": {"base": "Si", "second": "Zr", "second_percent": 9, "third": "Al", "third_percent": 35, "fourth": null, "fourth_percent": 0, "nitrogen": 34}, "nominal_atomic_percent": {"Al": 13.67, "N": 20.72, "O": 40.22, "Si": 21.88, "Zr": 3.52}, "method": "One cell of this glass, which learned potentials quenched from the melt and DFT then relaxed. One cell's values scatter about the glass's. Springs kept the hot anions from pairing. So fast a quench leaves more disorder than a real glass has, and the composition may really crystallise or unmix. VASP then calculated the cells in r²SCAN+rVV10 at one k-point, without spin. A learned potential proposes how the ions follow a strain or a field, and directions in which it slides are pinned. That can leave one cell's modulus a fifth too high. The moduli are Voigt's averages, an upper bound. Neighbours are counted within 1.32 times the cation's usual distance to its three nearest anions, and their means are over the cations. The mean bond length averages each kind of bond's median. The formation energy is from the elements' crystals and molecules, with no correction. The electrons' responses are plain r²SCAN's. The spectrum is of independent electrons on a finer mesh, with the empty bands raised by HSE06's shift. Tauc's line is fitted where α is 30,000 to 200,000 per cm, and no gap is given where it ends well below the cells' lowest transitions. The index is at 633 nm, from ε∞ in a finite field, with that spectrum's dispersion.", "check_against_measurements": {"summary": "Against measurements on dense films and bulk glasses of oxides and oxynitrides, this method's mean error, and its root-mean-square error in a change, were: density 1% low and 5% (45 cases); Young's modulus 18% low and 21% (29 cases); index 1% high and 3% (34 cases); dielectric constant κ 3% low and 37% (76 cases); Tauc gap 13% low and 23% (31 cases, and 1 with no value). Over amorphous materials of all sorts, they were 1% high and 2% for 50 bond lengths, and 1% high and 13% for 53 coordination numbers. No formation energy or thermal conductivity was compared.", "properties": {"density": {"bar": "met", "least_change_taken_as_resolved": "12%"}, "Young's modulus": {"bar": "missed, with an error in a change of 21% (23% among films), against a bar of 11% and 64% for predicting no change", "least_change_taken_as_resolved": "26%"}, "refractive index": {"bar": "missed, with an error in a change of 4.1% among films, against a bar of 3.5% and 19% for predicting no change", "least_change_taken_as_resolved": "7%"}, "dielectric constant κ": {"bar": "missed, with an error in a change of 37% (45% among films), against a bar of 15% and 90% for predicting no change", "least_change_taken_as_resolved": "45%"}, "Tauc gap": {"bar": "missed, with an error in a change of 23%, against a bar of 9% and 39% for predicting no change", "least_change_taken_as_resolved": "26%"}, "mean bond length": {"bar": "missed, with an error in a change of 2.7% among films, against a bar of 2% and 22% for predicting no change", "least_change_taken_as_resolved": "4%"}, "mean coordination number": {"bar": "missed, with an error in a change of 13% (15% among films), against a bar of 10% and 69% for predicting no change", "least_change_taken_as_resolved": "17%"}}}, "atoms_in_the_cell": {"Al": 14, "N": 20, "O": 39, "Si": 21, "Zr": 3}, "density_g_per_cm3": 3.215, "youngs_modulus_gpa": 170.922, "mean_coordination": 4.368, "mean_bond_length_angstrom": 1.795, "formation_energy_ev_per_atom": -2.427, "bulk_modulus_gpa": 124.563, "shear_modulus_gpa": 67.223, "failures": [], "structure_from_the_learned_potential": {"cubic_cell_side_angstrom": 10.347, "positions_angstrom": {"Al": [[5.157, 3.041, 4.262], [8.646, 3.638, 8.471], [6.294, 8.725, 0.241], [1.482, 1.796, 0.536], [6.626, 5.672, 9.777], [0.795, 4.831, 6.91], [9.322, 5.473, 4.426], [2.469, 6.822, 7.752], [7.994, 3.199, 5.869], [1.665, 9.812, 7.232], [3.307, 5.498, 4.725], [5.49, 7.215, 7.719], [9.12, 0.143, 9.858], [4.787, 7.547, 2.984]], "N": [[1.333, 8.035, 7.095], [2.045, 8.223, 0.912], [7.121, 2.666, 1.178], [6.045, 6.402, 3.701], [7.251, 10.321, 0.155], [4.001, 1.553, 4.281], [2.624, 5.273, 6.504], [8.774, 6.748, 3.235], [5.126, 1.534, 9.997], [3.842, 3.187, 8.217], [1.884, 2.177, 6.427], [2.623, 9.926, 5.588], [0.96, 3.087, 1.846], [4.912, 4.565, 5.472], [7.176, 5.461, 1.258], [1.875, 5.44, 0.707], [2.875, 0.405, 8.404], [0.021, 0.371, 6.992], [6.078, 0.648, 2.662], [9.881, 3.51, 7.109]], "O": [[1.031, 5.653, 8.472], [3.932, 9.323, 2.631], [5.464, 9.94, 8.165], [7.233, 2.832, 7.406], [3.264, 3.191, 0.78], [9.822, 4.239, 10.005], [8.607, 9.462, 3.849], [5.288, 3.824, 2.724], [6.75, 2.482, 4.772], [7.782, 4.868, 5.195], [9.094, 8.325, 6.329], [4.15, 6.773, 1.527], [9.991, 8.795, 1.882], [4.02, 7.911, 6.934], [10.333, 4.102, 4.094], [7.636, 0.273, 6.175], [2.758, 4.688, 3.253], [2.564, 0.592, 1.117], [0.447, 8.073, 4.381], [3.546, 7.304, 4.43], [9.264, 2.025, 5.285], [9.193, 2.023, 2.896], [8.571, 1.982, 9.309], [10.105, 6.851, 0.127], [8.304, 9.833, 8.356], [6.467, 6.879, 6.337], [1.249, 1.555, 4.064], [10.277, 6.041, 5.851], [7.756, 5.077, 8.689], [5.006, 5.529, 8.032], [5.084, 9.326, 4.718], [0.054, 9.298, 9.69], [5.393, 4.299, 0.0], [6.494, 8.016, 1.854], [4.428, 9.364, 0.108], [10.17, 1.105, 0.607], [6.247, 7.414, 9.373], [3.281, 6.963, 9.293], [1.47, 2.453, 9.232]], "Si": [[2.278, 4.183, 1.778], [2.499, 2.057, 8.055], [4.328, 0.142, 9.174], [3.738, 8.66, 5.484], [4.357, 3.104, 9.884], [0.298, 2.68, 3.384], [4.128, 4.539, 7.112], [0.373, 8.306, 0.531], [2.515, 1.199, 5.072], [6.31, 5.748, 5.222], [7.226, 6.629, 2.497], [0.096, 1.995, 6.489], [2.915, 6.792, 0.502], [0.502, 5.498, 10.006], [6.254, 4.072, 1.501], [9.547, 8.259, 3.334], [0.196, 7.684, 5.964], [4.76, 0.177, 3.587], [6.366, 1.152, 1.031], [8.918, 9.83, 6.845], [3.102, 9.474, 1.204]], "Zr": [[6.925, 1.005, 8.254], [9.149, 2.786, 0.917], [7.84, 0.871, 4.046]]}}, "structure_relaxed_by_dft": {"cubic_cell_side_angstrom": 10.347, "positions_angstrom": {"Al": [[5.163, 3.043, 4.261], [8.641, 3.638, 8.47], [6.28, 8.725, 0.238], [1.468, 1.796, 0.543], [6.612, 5.667, 9.763], [0.797, 4.828, 6.906], [9.325, 5.473, 4.428], [2.48, 6.819, 7.75], [8.009, 3.205, 5.871], [1.672, 9.808, 7.226], [3.317, 5.504, 4.723], [5.496, 7.223, 7.72], [9.103, 0.133, 9.88], [4.802, 7.557, 2.979]], "N": [[1.337, 8.029, 7.098], [2.045, 8.226, 0.914], [7.116, 2.661, 1.175], [6.052, 6.405, 3.701], [7.242, 10.324, 0.154], [4.003, 1.564, 4.286], [2.632, 5.27, 6.503], [8.783, 6.745, 3.23], [5.112, 1.533, 10.004], [3.839, 3.192, 8.218], [1.881, 2.174, 6.43], [2.634, 9.93, 5.591], [0.961, 3.087, 1.853], [4.922, 4.571, 5.474], [7.18, 5.462, 1.249], [1.872, 5.443, 0.711], [2.871, 0.405, 8.398], [0.024, 0.359, 6.975], [6.075, 0.651, 2.664], [9.873, 3.507, 7.097]], "O": [[1.044, 5.639, 8.469], [3.932, 9.325, 2.636], [5.458, 9.947, 8.158], [7.232, 2.831, 7.402], [3.267, 3.199, 0.788], [9.824, 4.246, 10.015], [8.592, 9.452, 3.857], [5.287, 3.82, 2.718], [6.756, 2.491, 4.776], [7.788, 4.871, 5.192], [9.09, 8.312, 6.341], [4.149, 6.776, 1.533], [9.984, 8.801, 1.879], [4.025, 7.909, 6.936], [10.312, 4.091, 4.086], [7.642, 0.279, 6.185], [2.76, 4.685, 3.263], [2.557, 0.598, 1.12], [0.446, 8.086, 4.386], [3.56, 7.307, 4.435], [9.268, 2.015, 5.278], [9.192, 1.998, 2.884], [8.569, 1.987, 9.313], [10.116, 6.862, 0.108], [8.307, 9.829, 8.366], [6.471, 6.881, 6.338], [1.248, 1.547, 4.064], [10.29, 6.038, 5.842], [7.763, 5.08, 8.69], [5.009, 5.535, 8.039], [5.092, 9.333, 4.719], [0.058, 9.319, 9.693], [5.403, 4.293, 10.339], [6.485, 8.015, 1.852], [4.427, 9.372, 0.115], [10.156, 1.11, 0.613], [6.236, 7.415, 9.375], [3.276, 6.964, 9.294], [1.475, 2.449, 9.242]], "Si": [[2.279, 4.187, 1.783], [2.497, 2.06, 8.057], [4.32, 0.146, 9.174], [3.746, 8.663, 5.485], [4.353, 3.106, 9.888], [0.289, 2.666, 3.38], [4.135, 4.54, 7.114], [0.379, 8.316, 0.529], [2.517, 1.198, 5.072], [6.317, 5.752, 5.22], [7.23, 6.628, 2.494], [0.096, 1.987, 6.486], [2.916, 6.792, 0.508], [0.508, 5.499, 10.004], [6.261, 4.073, 1.5], [9.545, 8.261, 3.335], [0.198, 7.681, 5.969], [4.758, 0.183, 3.587], [6.35, 1.151, 1.035], [8.921, 9.82, 6.855], [3.098, 9.48, 1.211]], "Zr": [[6.929, 1.002, 8.245], [9.133, 2.794, 0.91], [7.839, 0.872, 4.055]]}}, "run_times": ["melt and quench on the learned potential PET-MAD-S 1.6, 5 runs (97 to 100 atoms): 6,294 to 6,880 s each on 4 vCPUs (AMD EPYC).", "r²SCAN+rVV10 relaxation in VASP, 6 runs (97 to 100 atoms): 171 to 528 s each on 16 vCPUs (AMD EPYC).", "r²SCAN response to a field in VASP, 4 runs (97 to 100 atoms): 1,132 to 1,198 s each on 16 vCPUs (AMD EPYC).", "r²SCAN+rVV10 force constants in VASP, 4 runs (97 to 100 atoms): 351 to 575 s each on 16 vCPUs (AMD EPYC).", "r²SCAN+rVV10 elastic constants in VASP, 6 runs (97 to 100 atoms): 459 to 660 s each on 16 vCPUs (AMD EPYC).", "HSE06 levels in VASP, 4 runs (97 to 100 atoms): 99 to 126 s each on 16 vCPUs (AMD EPYC, Intel Xeon).", "r²SCAN optical spectrum in VASP, 4 runs (97 to 100 atoms): 429 to 984 s each on 16 vCPUs (AMD EPYC).", "melt and quench on the learned potential PET-MAD-S 1.6 (with VASP's single points, to correct its pressure) (100 atoms): 2,905 s on 4 vCPUs (Intel Xeon)."]}